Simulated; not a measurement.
{"formula": "In3NpCl6", "space_group": "P2_1/c", "property": "electric field gradients and quadrupole couplings", "method": {"name": "r²SCAN+U (U = 1 eV on Np)", "program": "dft", "known_error": "In our tests on 74 crystals, none a known magnet or with a U, 83 quadrupole couplings lay typically 10% from the measured ones, but small ones can be far off, and in four salts with nearly degenerate d orbitals Fe's Mössbauer splittings were mostly 1.6 to 3 times too large."}, "notes": ["The gradients are for atoms at rest. Vzz is the tensor's principal value of largest size. A coupling is the size of eQVzz/h, for the isotope's tabulated quadrupole moment Q (Stone, IAEA, INDC(NDS)-0833, 2021). A site's number counts its element's sites in the structure's order.", "Spin–orbit coupling is left out, which can move the gradients at and beside In and Np. In our tests it moved some heavy elements' by next to nothing, and Bi's in Bi₂Se₃ by over half.", "The gradients are those of the magnetic state, whose order, uneven filling of the orbitals or slight distortion can give a site a gradient or an asymmetry that the structure's symmetry forbids. Where it makes a site's atoms differ, the largest is given. An NQR line leaves out the hyperfine field of that order, which would split it.", "The remaining notes are on the crystal's structure and ground state.", "The ground state's moments on neptunium are the spins alone, without the orbital moments that spin–orbit coupling brings. The real moments on neptunium, and their order, may be quite different, or they may vanish.", "With spin–orbit coupling a gap in r²SCAN+U is usually too narrow, so it needn't be nearer the real one than the gap without.", "r²SCAN+U can choose the wrong magnetic order, or give one to a crystal that really has none."], "caution": "Some of these results are doubtful; see the notes after them.", "values": {"sites": {"In1": {"Vzz_1e21_V_per_m2": 2.32, "asymmetry": 0.73, "isotope": "115In", "quadrupole_coupling_size_MHz": 43.2, "highest_NQR_line_MHz": 6.88}, "In2": {"Vzz_1e21_V_per_m2": -1.51, "asymmetry": 0.47, "isotope": "115In", "quadrupole_coupling_size_MHz": 28.1, "highest_NQR_line_MHz": 4.6}, "Np": {"Vzz_1e21_V_per_m2": null}, "Cl1": {"Vzz_1e21_V_per_m2": -1.89, "asymmetry": 0.95, "Vzz_axis": "at 79° to its shortest bond (to Np)", "isotope": "35Cl", "quadrupole_coupling_size_MHz": 3.74, "highest_NQR_line_MHz": 2.13}, "Cl2": {"Vzz_1e21_V_per_m2": 3.43, "asymmetry": 0.36, "Vzz_axis": "towards a neighbouring Np", "isotope": "35Cl", "quadrupole_coupling_size_MHz": 6.78, "highest_NQR_line_MHz": 3.46}, "Cl3": {"Vzz_1e21_V_per_m2": -3.34, "asymmetry": 0.33, "Vzz_axis": "at 77° to its shortest bond (to Np)", "isotope": "35Cl", "quadrupole_coupling_size_MHz": 6.6, "highest_NQR_line_MHz": 3.36}}}, "structure": {"cell": {"a": 7.335, "b": 8.452, "c": 12.243, "beta": 120.89}, "sites": [["In", "2a", 0, 0, 0], ["In", "4e", 0.201, 0.0736, 0.7339], ["Np", "2d", 0.5, 0, 0.5], ["Cl", "4e", 0.1401, 0.1538, 0.4645], ["Cl", "4e", 0.256, 0.7308, 0.4161], ["Cl", "4e", 0.422, 0.0745, 0.2602]], "relaxed_in": "r²SCAN+U (U = 1 eV on Np)", "starting_structure": "a calculated one from the Open Quantum Materials Database"}, "ground_state": {"method": "r²SCAN+U", "program": "dft", "energy_above_hull_meV_per_atom": 45, "magnetic_order": "ferromagnetic", "kind_of_order_is_decided_in_this_method": false}, "notes_on_the_results": {"notes": ["In 10²¹ V/m², Vzz comes out as −16.2 (asymmetry 0.42) at Np. That isn't given as a value, since the f shell may be partly filled, and this calculation can't be relied on for which of its orbitals are filled.", "By Löwdin's projections, Cl1's p orbital along the axis of Vzz holds 1.83 electrons, and the two across it 1.79 each on average; Cl2's p orbital along the axis of Vzz holds 1.76 electrons, and the two across it 1.85 each on average; Cl3's p orbital along the axis of Vzz holds 1.86 electrons, and the two across it 1.78 each on average. These counts move charge from anions to cations, so they compare only between sites with like neighbours, and to about 0.03 electron. In our tests an imbalance of under 0.2 electron followed the gradient poorly.", "Where the asymmetry is near 1, Vzz's sign and axis say little.", "The remaining notes are on the crystal's structure and ground state.", "The magnetic order is undecided, since the lowest states are too close to rank with confidence. The spins lie 7.3 Å or more apart and hardly couple, so they would be paramagnetic at all but the lowest temperatures.", "The gap depends on the order: in r²SCAN+U and on the same k-points, another state, with opposed spins and no net moment, has a gap that is 0.09 eV wider.", "The electrons with a U may settle in several states, and this is the lowest that a search found in this cell."]}, "run_times": {"this_property": ["r²SCAN+U single point with electric field gradients (20 atoms, 72 k-points, spin-polarised): 1.8 min on 16 vCPUs (Intel Xeon).", "r²SCAN+U single point (20 atoms, 72 k-points, spin-polarised): 2.2 min on 16 vCPUs (Intel Xeon).", "Together these used 63 vCPU-minutes."]}}